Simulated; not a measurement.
{"formula": "Li3P", "space_group": "P6_3/mmc", "property": "quasiparticle band gap", "method": {"name": "G₀W₀ from r²SCAN, without phonons or spin–orbit coupling", "program": "dft", "known_error": "In our tests on 44 semiconductors without heavy atoms, none an oxide, G₀W₀ from r²SCAN missed the measured band gap by 0.15 eV on average, and was more often too wide."}, "notes": ["The DFT code gives the quasiparticle levels, and our own scripts extrapolate them in plane waves and k-points and interpolate them onto a denser mesh of k-points.", "Coordinates of k are in the reciprocal axes of the conventional cell."], "caution": "The crystal's structure or ground state is in some doubt; see the notes after the results.", "structure": {"cell": {"a": 4.229, "c": 7.557}, "sites": [["Li", "2b", 0, 0, 0.25], ["Li", "4f", "1/3", "2/3", 0.5843], ["P", "2c", "1/3", "2/3", 0.25]], "relaxed_in": "r²SCAN", "starting_structure": "a measured one from the Crystallography Open Database"}, "values": {"band_gap_eV": 1.79, "gap_type": "indirect", "valence_top_at": "Γ", "conduction_bottom_at": "K", "least_direct_gap_eV": 3.25, "least_direct_gap_at": "near k = (0.3, 0.3, 0)", "numerical_error_eV": 0.12, "quasiparticle_weight_at_valence_top": 0.76, "quasiparticle_weight_at_conduction_bottom": 0.79, "gap_between_the_same_states_in_r²SCAN_eV": 1.1, "gap_between_the_same_states_with_bare_exchange_eV": 5.9}, "ground_state": {"method": "r²SCAN", "program": "dft", "energy_above_hull_meV_per_atom": 0, "band_gap_eV": 1.1, "magnetic_order": "none"}, "notes_on_the_results": {"notes": ["On 196 k-points, with the screening and the empty bands cut off at 100 eV, G₀W₀'s gap is an unconverged 1.65 eV. Extrapolating the mesh, from 108 and 196 points, changes that by +0.01 eV. Extrapolating the basis, by runs with harder PAW files and cutoffs of up to 400 eV on a coarser mesh, and by a remainder that is fitted to higher cutoffs in small cells, changes it by +0.14 eV. An edge lies between the mesh's points, where the correction is interpolated. The numerical error is about ±0.12 eV, mostly from carrying the basis's effect from the coarser mesh to the edge states.", "The remaining notes are on the crystal's structure and ground state.", "Learned potentials relaxed some other structures of this formula and put them higher, and DFT didn't calculate them, so one may still be lower."]}, "run_times": {"this_property": ["G₀W₀@r²SCAN quasiparticle energies with their ground state, 6 runs (8 atoms): from 5 s (4 k-points, 280 bands, 100 eV screening cutoff) to 51 s (196 k-points, 280 bands, 100 eV screening cutoff) on 4 vCPUs (Intel Xeon), summing to 2.7 min.", "r²SCAN single point with band energies (8 atoms, 108 k-points, bands at 36 k-points): 5 s on 4 vCPUs (Intel Xeon).", "Together these used 11 vCPU-minutes."]}}